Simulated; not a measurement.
{"series": "Exchange of Cp in MCp(CO)2 with NH3, in the gas", "what_changes": "the central atom, M", "about": "These values are gathered from the members' own records, and the series may have further members that aren't given here. A pair of members is compared in the methods that have both. The methods disagree on it if two put it in opposite orders, each by more than any stated margin, and it's otherwise too close to tell if one is within that margin. Signs are counted likewise. A percentage is null where the mean size is within the margin. Agreement between methods doesn't show that they're right.", "quantities": [{"quantity": "the reaction's enthalpy at 298 K, in kJ/mol", "methods_and_checks": ["Single points, in Gaussian bases, on PBE0-D3(BJ) structures, with shared vibrational and spin–orbit terms. CCSD(T) is in a triple-zeta basis, with MP2's correction to quadruple zeta. A member may never have been made. The check that follows covers only the members that are marked as within it. On 30 measured exchange enthalpies (nearly all the mean, per ligand, of replacing all of a centre's halides, methyls or hydrides with HF or water), ωB97M-V is off by a mean of 5 kJ/mol (11%), and passes the marks that were set beforehand."], "members": [{"member": "CoCp(CO)2", "note": "ωB97M-V's reaction energy is 72 kJ/mol below CCSD(T)'s 254 (both electronic), so the main value is unsure. The methods disagree on the spin of Co(NH2)(CO)2: the broken-symmetry singlet (a mixture of spins, with ⟨S²⟩ = 0.35 in ωB97M-V) is lower in r²SCAN-D4 and ωB97M(2). Every value is for the triplet. CCSD(T) is unsure for CoCp(CO)2, whose T1 diagnostic is 0.043. CCSD(T) is unsure for Co(NH2)(CO)2, whose T1 diagnostic is 0.043. Its own record has more doubts.", "ωB97M-V": 171.6, "PBE0-D3(BJ)": 176.1, "r²SCAN-D4": 210.8, "ωB97M(2)": 363.2, "CCSD(T)": 243.9}, {"member": "RhCp(CO)2", "ωB97M-V": 188.1, "PBE0-D3(BJ)": 180.7, "r²SCAN-D4": 173.0, "ωB97M(2)": 205.7, "CCSD(T)": 189.2}, {"member": "IrCp(CO)2", "ωB97M-V": 164.7, "PBE0-D3(BJ)": 153.7, "r²SCAN-D4": 139.1, "ωB97M(2)": 177.9, "CCSD(T)": 154.6}], "agreement": {"margin": 4.0, "all methods": {"on_each_member's_sign": {"agree": 3, "disagree": 0}, "on_each_pair's_order": {"agree": 2, "disagree": 1}}, "PBE0-D3(BJ) against ωB97M-V": {"on_each_member's_sign": {"agree": 3, "disagree": 0}, "on_each_pair's_order": {"agree": 3, "disagree": 0}, "mean_difference": -4.63, "mean_absolute_difference_as_percent_of_the_mean_size": 4.4, "mean_absolute_difference_in_changes_between_members_as_percent_of_their_mean_size": 66.2}, "r²SCAN-D4 against ωB97M-V": {"on_each_member's_sign": {"agree": 3, "disagree": 0}, "on_each_pair's_order": {"agree": 2, "disagree": 1}, "mean_difference": -0.5, "mean_absolute_difference_as_percent_of_the_mean_size": 15.2, "mean_absolute_difference_in_changes_between_members_as_percent_of_their_mean_size": 276.9}, "ωB97M(2) against ωB97M-V": {"on_each_member's_sign": {"agree": 3, "disagree": 0}, "on_each_pair's_order": {"agree": 2, "disagree": 1}, "mean_difference": 74.1, "mean_absolute_difference_as_percent_of_the_mean_size": 42.4, "mean_absolute_difference_in_changes_between_members_as_percent_of_their_mean_size": 762.4}, "CCSD(T) against ωB97M-V": {"on_each_member's_sign": {"agree": 3, "disagree": 0}, "on_each_pair's_order": {"agree": 2, "disagree": 1}, "mean_difference": 21.1, "mean_absolute_difference_as_percent_of_the_mean_size": 15.9, "mean_absolute_difference_in_changes_between_members_as_percent_of_their_mean_size": 352.1}}}, {"quantity": "the saddle point's enthalpy over the separate reactants at 298 K, in kJ/mol", "methods_and_checks": ["Single points, in Gaussian bases, on PBE0-D3(BJ) structures, with shared vibrational and spin–orbit terms. CCSD(T) is in a triple-zeta basis, with MP2's correction to quadruple zeta. A member may never have been made. The check that follows covers only the members that are marked as within it. A check on 9 measured activation energies (of β-hydride elimination from alkyls of B, Al and Ga, and of the decay of SiH4, Si2H6 and GeH4) missed its marks, as only 5 gave a saddle in PBE0. With ωB97M-V added for such saddles, 9 of the same cases give one, and ωB97M-V is off by a mean of 10 kJ/mol (6.3%), and most on Si2H6, whose saddle lies under its products. Its changes between like molecules are 83% off, and too few are clear for a verdict. Any complex of the two reactants isn't calculated here. Where a Lewis acid meets a base such as NH3 or H2O, the barrier from their complex can be higher by 100 kJ/mol or more."], "members": [{"member": "CoCp(CO)2", "note": "PBE0-D3(BJ) gave no saddle here that could be followed down to both sides, so for this barrier the structures and vibrations of the saddle and the reactants are ωB97M-V's. The saddle is a singlet, and leads to products of that spin or to their complex. Reaching the triplet product needs a change of spin, and a saddle in that spin may lie lower. ωB97M-V's reaction energy is 72 kJ/mol below CCSD(T)'s 254 (both electronic), so the main value is unsure. CCSD(T) is unsure for CoCp(CO)2, whose T1 diagnostic is 0.043. CCSD(T) is unsure for the saddle, whose T1 diagnostic is 0.045. Its own record has more doubts.", "ωB97M-V": 191.1, "PBE0-D3(BJ)": 176.8, "r²SCAN-D4": 171.6, "ωB97M(2)": 224.4, "CCSD(T)": 196.8}, {"member": "RhCp(CO)2", "note": "In enthalpy the saddle lies below the separate products, so parting those takes more than this barrier.", "ωB97M-V": 134.0, "PBE0-D3(BJ)": 119.5, "r²SCAN-D4": 108.2, "ωB97M(2)": 141.1, "CCSD(T)": 133.0}, {"member": "IrCp(CO)2", "note": "In enthalpy the saddle lies below the separate products, so parting those takes more than this barrier.", "ωB97M-V": 130.0, "PBE0-D3(BJ)": 109.7, "r²SCAN-D4": 94.2, "ωB97M(2)": 129.8, "CCSD(T)": 119.5}], "agreement": {"margin": 4.0, "all methods": {"on_each_member's_sign": {"agree": 3, "disagree": 0}, "on_each_pair's_order": {"agree": 2, "disagree": 0, "too_close_to_tell": 1}}, "PBE0-D3(BJ) against ωB97M-V": {"on_each_member's_sign": {"agree": 3, "disagree": 0}, "on_each_pair's_order": {"agree": 2, "disagree": 0, "too_close_to_tell": 1}, "mean_difference": -16.4, "mean_absolute_difference_as_percent_of_the_mean_size": 10.8, "mean_absolute_difference_in_changes_between_members_as_percent_of_their_mean_size": 9.8}, "r²SCAN-D4 against ωB97M-V": {"on_each_member's_sign": {"agree": 3, "disagree": 0}, "on_each_pair's_order": {"agree": 2, "disagree": 0, "too_close_to_tell": 1}, "mean_difference": -27.0, "mean_absolute_difference_as_percent_of_the_mean_size": 17.8, "mean_absolute_difference_in_changes_between_members_as_percent_of_their_mean_size": 26.7}, "ωB97M(2) against ωB97M-V": {"on_each_member's_sign": {"agree": 3, "disagree": 0}, "on_each_pair's_order": {"agree": 2, "disagree": 0, "too_close_to_tell": 1}, "mean_difference": 13.4, "mean_absolute_difference_as_percent_of_the_mean_size": 8.9, "mean_absolute_difference_in_changes_between_members_as_percent_of_their_mean_size": 54.8}, "CCSD(T) against ωB97M-V": {"on_each_member's_sign": {"agree": 3, "disagree": 0}, "on_each_pair's_order": {"agree": 2, "disagree": 0, "too_close_to_tell": 1}, "mean_difference": -1.93, "mean_absolute_difference_as_percent_of_the_mean_size": 3.8, "mean_absolute_difference_in_changes_between_members_as_percent_of_their_mean_size": 26.5}}}]}